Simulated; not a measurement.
{"formula": "Cs2NaTiF6", "space_group": "C2/m", "property": "Bader charges", "method": {"name": "r²SCAN+U (U = 1.4 eV on Ti), with Bader's analysis of the density", "program": "our DFT code", "known_error": "In our tests on over 100 crystals, our DFT code's and VASP's mean charges of an element differed by 0.01 e in the median, and by about 0.3 e at most, in perchlorates, where our DFT code's match a calculation with all the electrons."}, "notes": ["A Bader charge is not an oxidation state: in a salt it's usually smaller, and in an alloy it also counts how the atoms share the space.", "Our own script averages the atoms' charges, and gives any maximum of the density on a bond between two like atoms of a non-metal or metalloid to those atoms.", "The remaining notes are on the crystal's structure and ground state.", "In our tests on five chlorides and bromides, the gap in r²SCAN with a U was up to 1.5 eV too narrow. We have tested no fluoride, whose gap may be several eV too narrow.", "r²SCAN+U can choose the wrong magnetic order, or give one to a crystal that really has none.", "A U can give moments to a compound with one d electron that really has none, as it does the metal SrVO₃, and VO₂, whose ions really pair.", "With a U, an order of the d orbitals can distort a crystal far more than it really does."], "caution": "The crystal's structure or ground state is in some doubt; see the notes after the results.", "values": {"mean_charges_e": {"Cs": 0.92, "Na": 0.91, "Ti": 2.19, "F": -0.82}, "mean_basin_volumes_Å3": {"Cs": 32.3, "Na": 8.2, "Ti": 7.9, "F": 15.3}}, "structure": {"cell": {"a": 10.856, "b": 6.289, "c": 15.175, "beta": 90.34}, "sites": [["Cs", "4i", 0.0056, 0, 0.7512], ["Cs", "4i", 0.3302, 0, 0.3966], ["Cs", "4i", 0.3333, 0, 0.0889], ["Na", "2a", 0, 0, 0], ["Na", "4i", 0.3371, 0, 0.6437], ["Ti", "2c", 0, 0, 0.5], ["Ti", "4i", 0.3363, 0, 0.8401], ["F", "4i", 0.1549, 0, 0.5738], ["F", "4i", 0.1825, 0, 0.9142], ["F", "4i", 0.4817, 0, 0.7581], ["F", "8j", 0.0729, 0.2283, 0.4274], ["F", "8j", 0.0912, 0.2681, 0.0889], ["F", "8j", 0.2338, 0.2829, 0.2403]], "relaxed_in": "r²SCAN+U (U = 1.4 eV on Ti)", "starting_structure": "a measured one from the Crystallography Open Database"}, "ground_state": {"method": "r²SCAN+U", "program": "our DFT code", "energy_above_hull_meV_per_atom": 0, "magnetic_order": "ferromagnetic", "kind_of_order_is_decided_in_this_method": false}, "notes_on_the_results": {"notes": ["The remaining notes are on the crystal's structure and ground state.", "The crystal's relaxation began in space group P-3m1 with 30 atoms in the primitive cell, and didn't keep that symmetry.", "The magnetic order is undecided, since the lowest states are too close to rank with confidence."]}, "run_times": {"this_property": ["Our DFT code, r²SCAN+U single point with Bader charges (30 atoms, 72 k-points, spin-polarised): 49 s on 16 vCPUs (AMD EPYC)."]}}